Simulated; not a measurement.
{"formula": "Y2MgSe4", "space_group": "Pnma", "property": "orbital make-up of the electronic states", "method": {"name": "r²SCAN+rVV10, with Löwdin's projections of the states", "program": "our DFT code", "known_error": "In our tests on 61 crystals, our DFT code and VASP agreed within 0.05 eV on a centre and 1 point on a share nine times in ten, but another choice of orbitals often changes a share by 10 to 60% of itself, and typically moves a centre by 0.1 eV, or by 0.3 for an early metal's d and 0.7 for a metal's p."}, "notes": ["Our DFT code projects the states on free atoms' orbitals, made orthogonal by Löwdin's method, and our own script averages over energy, so counts and shares are approximate.", "A shell's centre is the mean energy of the middle 80% of its filled states, over all its element's atoms, and its marks are the means around their 10% and 90% points. Its count includes its share of the bonds, so a formally empty shell has one too.", "Energies are from the valence-band top, and states are counted down to −17 eV. A shell may have gaps between its marks, so its centre is a mean and needn't be a level. Weight in a distant band can pull a mark far out, and the centre too.", "The shares of the highest filled and the lowest empty state are means over any states that are degenerate with them. Those within 0.3 eV can differ, since a flatter band nearby can outweigh that state.", "The rest of the states lies in shells that aren't named, such as most elements' outer s, or in no orbital, as between the atoms. Most metals' empty p shells aren't projected on, so their neighbours' counts and shares take in part of that weight.", "The d shell of Y is wide enough to take in part of the neighbours' states, so its weight in the filled states can be too high.", "These states are calculated without spin–orbit coupling, which would split Se 4p.", "The remaining notes are on the crystal's structure and ground state.", "The gap in r²SCAN+rVV10 is typically 20 to 30% too narrow, by our tests."], "caution": "The crystal's structure or ground state is in some doubt; see the notes after the results.", "structure": {"cell": {"a": 14.013, "b": 8.168, "c": 6.794}, "sites": [["Y", "4a", 0, 0, 0], ["Y", "4c", 0.2339, 0.25, 0.4944], ["Mg", "4c", 0.4054, 0.25, 0.9145], ["Se", "4c", 0.0726, 0.25, 0.7466], ["Se", "4c", 0.4103, 0.25, 0.2828], ["Se", "8d", 0.1708, 0.5056, 0.2345]], "relaxed_in": "r²SCAN+rVV10", "starting_structure": "a calculated one from the Alexandria database"}, "values": {"filled_shells": {"Y 4d": {"electrons_per_atom": 1.7, "centre_eV": null, "lower_mark_eV": null, "upper_mark_eV": -1.1}, "Se 4p": {"electrons_per_atom": 4.9, "centre_eV": -1.77, "lower_mark_eV": -3.2, "upper_mark_eV": -0.6}}, "shares_within_0.3_eV_of_the_valence_band_top_percent": {"Se 4p": 95, "Y 4d": 4, "the rest": 2}, "shares_within_0.3_eV_of_the_conduction_band_bottom_percent": {"Y 4d": 82, "Se 4p": 6, "the rest": 12}, "shares_of_the_highest_filled_state_percent": {"Se 4p": 98, "Y 4d": 1, "the rest": 1}, "shares_of_the_lowest_empty_state_percent": {"Y 4d": 84, "Se 4p": 4, "the rest": 11}}, "ground_state": {"method": "r²SCAN+rVV10", "program": "our DFT code", "energy_above_hull_meV_per_atom": 26, "magnetic_order": "none"}, "notes_on_the_results": {"notes": ["Part of Y 4d lies far down, among the s bands, which pull its lower mark down to −10.9 eV, and can pull its centre too, which comes out at −2.92 eV, so neither is given as a value.", "The remaining notes are on the crystal's structure and ground state.", "Another structure of this formula, one from the Materials Project in space group Fd-3m, lies 19 meV per atom below the crystal."]}, "run_times": {"this_property": ["Our DFT code, r²SCAN+rVV10 single point with density of states (28 atoms, 36 k-points, 224-point k-mesh for the density of states): 2.5 min on 16 vCPUs (Intel Xeon)."]}}